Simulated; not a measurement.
{"formula": "AcWO4Br", "space_group": "C2/m", "property": "orbital make-up of the electronic states", "method": {"name": "r²SCAN, with Löwdin's projections of the states", "program": "our DFT code", "known_error": "In our tests on 61 crystals, our DFT code and VASP agreed within 0.05 eV on a centre and 1 point on a share nine times in ten, but another choice of orbitals often changes a share by 10 to 60% of itself, and typically moves a centre by 0.1 eV, or by 0.3 for an early metal's d and 0.7 for a metal's p."}, "notes": ["Our DFT code projects the states on free atoms' orbitals, made orthogonal by Löwdin's method, and our own script averages over energy, so counts and shares are approximate.", "A shell's centre is the mean energy of the middle 80% of its filled states, over all its element's atoms, and its marks are the means around their 10% and 90% points. Its count includes its share of the bonds, so a formally empty shell has one too.", "What a shell has below the lowest energy that is counted, as in the 2s bands of N, O and F, is left out, so its count can be short.", "Energies are from the valence-band top, and states are counted down to −12 eV. A shell may have gaps between its marks, so its centre is a mean and needn't be a level. Weight in a distant band can pull a mark far out, and the centre too.", "The shares of the highest filled and the lowest empty state are means over any states that are degenerate with them. Those within 0.3 eV can differ, since a flatter band nearby can outweigh that state.", "The rest of the states lies in shells that aren't named, such as most elements' outer s, or in no orbital, as between the atoms. Most metals' empty p shells aren't projected on, so their neighbours' counts and shares take in part of that weight.", "The d shell of Ac is wide enough to take in part of the neighbours' states, so its weight in the filled states can be too high.", "The f shell of Ac is empty in the free atom, so its count is mixed in from other states, and its weight in the filled states depends much on the projection.", "r²SCAN puts the empty f levels of Ac too low, so their share of the lowest empty states can be too high.", "These states are calculated without spin–orbit coupling, which would split Br 4p and W 5d.", "The remaining notes are on the crystal's structure and ground state.", "In a wide-gap oxide of Ti, V, Nb, Ta, Mo or W, the gap in r²SCAN is typically 0 to 15% below the measured edge of absorption, by our tests."], "values": {"filled_shells": {"Ac 6d": {"electrons_per_atom": 1.0, "centre_eV": -3.43, "lower_mark_eV": -5.4, "upper_mark_eV": -1.0}, "Ac 5f": {"electrons_per_atom": 0.4, "centre_eV": -2.78, "lower_mark_eV": -5.1, "upper_mark_eV": -0.8}, "W 5d": {"electrons_per_atom": 3.1, "centre_eV": -4.96, "lower_mark_eV": -5.5, "upper_mark_eV": -4.3}, "O 2p": {"electrons_per_atom": 4.7, "centre_eV": -3.44, "lower_mark_eV": -5.2, "upper_mark_eV": -2.0}, "Br 4p": {"electrons_per_atom": 5.4, "centre_eV": -0.97, "lower_mark_eV": -1.9, "upper_mark_eV": -0.4}}, "shares_within_0.3_eV_of_the_valence_band_top_percent": {"Br 4p": 91, "Ac 6d": 3, "Ac 5f": 2, "O 2p": 1, "the rest": 2}, "shares_within_0.3_eV_of_the_conduction_band_bottom_percent": {"W 5d": 54, "O 2p": 24, "Ac 6d": 15, "Ac 5f": 3, "Br 4p": 1, "the rest": 4}, "shares_of_the_highest_filled_state_percent": {"Br 4p": 92, "Ac 6d": 3, "Ac 5f": 2, "O 2p": 1, "the rest": 2}, "shares_of_the_lowest_empty_state_percent": {"W 5d": 51, "Ac 6d": 25, "O 2p": 18, "Br 4p": 3, "Ac 5f": 1, "the rest": 2}}, "structure": {"cell": {"a": 11.072, "b": 7.759, "c": 7.32, "beta": 105.61}, "sites": [["Ac", "4i", 0.2324, 0, 0.137], ["W", "4i", 0.3661, 0, 0.7422], ["O", "4i", 0.3003, 0, 0.4941], ["O", "4i", 0.4689, 0, 0.2066], ["O", "8j", 0.187, 0.3205, 0.1458], ["Br", "4i", 0.0213, 0, 0.7529]], "relaxed_in": "r²SCAN", "starting_structure": "a calculated one from the Alexandria database"}, "ground_state": {"method": "r²SCAN", "program": "our DFT code", "energy_above_hull_meV_per_atom": 0, "magnetic_order": "none"}, "run_times": {"this_property": ["Our DFT code, r²SCAN single point with density of states (14 atoms, 4×4×4 k-mesh, 648-point k-mesh for the density of states): 70 s on 16 vCPUs (Intel Xeon)."]}}